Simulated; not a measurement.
{"formula": "Ba2CaUO6", "space_group": "P2_1/c", "property": "lattice thermal conductivity", "of": {"temperature_K": 600}, "method": {"name": "the phonons' Boltzmann equation with three-phonon, four-phonon and isotope scattering, and wave-like tunnelling between branches, on forces from r²SCAN", "program": "The DFT code, phono3py 4.13 and FourPhonon 1.3, with our own scripts for the force constants", "known_error": "In our tests near 300 K, some in PBEsol, crystals that were too anharmonic for this method or had imaginary modes came out at 0.3 to 4 times the measured value."}, "notes": ["The crystal is taken as perfectly ordered, and any mixing of its elements on one kind of site, as in a solid solution, would usually lower the conductivity, and greatly if their masses differ widely.", "An element's sites are numbered in the order in which the structure lists them.", "Wavevectors q are in the reciprocal axes of the conventional cell.", "The vibrations are calculated without spin–orbit coupling, which can shift them with such heavy atoms.", "The remaining notes are on the crystal's structure and ground state.", "Where empty 5f levels set the gap, that in r²SCAN can be far narrower than a hybrid functional's, and we haven't tested it against measurement.", "With spin–orbit coupling a gap in r²SCAN is usually too narrow, so it needn't be nearer the real one than the gap without."], "caution": "Some of these results are doubtful; see the notes after them.", "values": {"conductivity_W_per_m_K": null}, "structure": {"cell": {"a": 6.17, "b": 6.131, "c": 10.623, "beta": 125.37}, "sites": [["Ba", "4e", 0.2552, 0.0179, 0.7496], ["Ca", "2a", 0, 0, 0], ["U", "2d", 0.5, 0, 0.5], ["O", "4e", 0.1937, 0.012, 0.2649], ["O", "4e", 0.2792, 0.7141, 0.0367], ["O", "4e", 0.3271, 0.2402, 0.0396]], "relaxed_in": "r²SCAN", "starting_structure": "a calculated one from the Materials Project"}, "ground_state": {"method": "r²SCAN", "program": "dft", "energy_above_hull_meV_per_atom": 0, "magnetic_order": "none"}, "notes_on_the_results": {"notes": ["The conductivity isn't settled, since at 600 K the calculated widths of its phonons are on average 10.6% of their frequencies, and we trust this perturbation theory only up to 8%. Without four-phonon scattering, whose calculated rates are unsure once they are so high, the mean width would be 6.6%. The fitted force constants give no imaginary phonon.", "The solution itself came to 0.98 W/(m K), as a mean over directions. That and the figures below may be far off, and count as no values. In our tests, crystals that were too anharmonic mostly came out at 0.4 to 0.9 times their measured conductivities, but CuI at 4 times. The force constants were fitted to the forces in 70 randomly displaced supercells, with Born charges found by perturbation theory with r²SCAN.", "By direction, the solution came to 1.05 W/(m K) along a, 0.98 along b and 0.96 along c, and its principal values are 0.92, 0.98 and 1.05. The lowest lies 3° from the normal to a and b.", "The heat capacity is 2.42 MJ/(m³ K). In displacements as large as classical thermal motion's, the cubic forces are 20% of the harmonic ones. The strongest bonds set that figure, which says little of a loosely held atom. Over all the modes, most of which carry little heat, the phonons' widths are on average 10.6% of their frequencies, and would be 6.6% without four-phonon scattering. Four-phonon collisions make 34% of the scattering of those that carry the heat.", "Half of the heat is carried by phonons below 53 cm⁻¹, and nine tenths below 478, in a spectrum that reaches 729 and whose widest gap runs from 659 to 717. Half is carried by free paths of over 3.1 nm, in modes that hold 1.3% of the heat capacity. Half is carried by phonons that are faster than 2.3 km/s, and half by those that live longer than 1.7 ps. These medians follow whichever modes still carry the heat, so more scattering can raise them.", "By frequency, in steps of 100 cm⁻¹ from zero, the shares of the heat are 66, 6, 7, 5, 7, 3 and 5%. By branch, counted from the lowest at each wavevector, the first 6 carry 21, 25, 11, 4, 2 and 1%, and the other 54 together 36%.", "These are the 8 modes with the largest shares of the heat on this mesh of 405 wavevectors, each with its number of equivalent wavevectors, its frequency, speed and lifetime, and their joint share: branch 2 at q = (0, 0, 1/5), ×2, 21 cm⁻¹, 2.7 km/s, 15 ps, 2.8%; branch 3 at q = (1/9, 1/9, −1/5), ×4, 44 cm⁻¹, 4.4 km/s, 2.6 ps, 2.0%; branch 1 at q = (0, 1/9, 1/5), ×4, 25 cm⁻¹, 2.5 km/s, 7.7 ps, 1.9%; branch 3 at q = (0, 1/9, 0), ×2, 29 cm⁻¹, 4.5 km/s, 4.0 ps, 1.8%; branch 2 at q = (0, 1/9, 0), ×2, 16 cm⁻¹, 2.7 km/s, 11 ps, 1.7%; branch 2 at q = (1/9, 1/9, −1/5), ×4, 25 cm⁻¹, 2.6 km/s, 6.1 ps, 1.6%; branch 3 at q = (1/9, 0, −1/5), ×2, 35 cm⁻¹, 4.9 km/s, 2.8 ps, 1.6%; branch 2 at q = (0, 1/9, 1/5), ×4, 26 cm⁻¹, 2.5 km/s, 5.9 ps, 1.6%. The modes nearest Γ also stand for the longer waves that the mesh misses, so their shares, and those of the lowest frequencies, depend on the mesh. The four-phonon rates are sampled at random, so the lifetime and share of a mode that is scattered mostly that way can be far off.", "It would be 32% higher without four-phonon scattering, the same with one isotope of each element, and the same by relaxation times, which treat every collision as resisting the flow. Tunnelling between modes gives 51% of it, or 0.50 W/(m K), which is left out of the shares of the heat above. Our own correction for the longest sound waves, which phono3py's mesh samples poorly, gives 6% of the conductivity. In grains of 100 nm, whose walls scatter every phonon, it is 0.95 W/(m K), or 97% as much. That includes 0.50 W/(m K) of tunnelling, which was calculated again with the walls' scattering added to the modes' widths. Of the heat in those grains, tunnelling aside, half is carried below 57 cm⁻¹ and nine tenths below 484, and the lowest three branches carry 53%. With tunnelling, the conductivity within such a grain is 1.02 W/(m K) along a, 0.95 along b and 0.92 along c. Tunnelling isn't calculated again for the mean values without four-phonon scattering and with one isotope of each element, but is held at 0.50 W/(m K).", "By the fitted force constants, the lowest optical mode at Γ is 46 cm⁻¹, with 57% of its kinetic energy on Ba and 43% on O (21% on O2 and 19% on O3); and the lowest mode of the waves that double the cell, at q = (0, 0, 1/2), is 40 cm⁻¹, moving the atoms mostly along b, with 57% of its kinetic energy on Ba, 23% on O (12% on O2 and 10% on O3) and 18% on U. A mode can be low because its atoms are heavy, so these shares needn't show which atom is held most loosely.", "At 600 K its phonons are strongly damped. Heat then also shifts their frequencies, which is left out, and can change the value by a third or more.", "A separate calculation of its harmonic spectrum, by frozen waves, found no imaginary mode at its own wavevectors."]}, "run_times": {"this_property": ["Drawing of randomly displaced supercells: 2 s on 4 vCPUs (Intel Xeon).", "r²SCAN single point, 32 runs: from 13 s (60 atoms, 4 k-points) to 4.4 min (100 atoms, 4 k-points) on 4 vCPUs, summing to 20 min.", "r²SCAN single point, 41 runs: from 8 s (100 atoms, 2 k-points) to 34 s (100 atoms, 4 k-points) on 16 vCPUs, summing to 11 min.", "r²SCAN single point (80 atoms, 2 k-points): 3 s on one H100 GPU.", "r²SCAN DFPT permittivity and Born charges with their ground state (20 atoms, 54 k-points, 96-point k-mesh for the field's response in a reduced basis): 2.0 min on 16 vCPUs (Intel Xeon 6975P-C).", "phono3py and FourPhonon, phonon Boltzmann transport with three-phonon scattering and randomly sampled four-phonon processes, after a fit of force constants to given forces (20 atoms, 405 three-phonon q-points): 6.5 min on 16 vCPUs (AMD EPYC).", "Together these used 6.6 vCPU-hours and 3 s of an H100."]}}